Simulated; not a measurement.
{"formula": "Ti3MoN4", "space_group": "Pm-3m", "property": "plasma frequency and Fermi velocity", "method": {"name": "r²SCAN", "program": "The DFT code and BoltzTraP2 26.3.1", "known_error": "In our tests on 28 metals, its plasma frequencies missed the measured ones by 13% in the median and were mostly too high, most of all in the magnets Fe and FeSn, at 1.7 and 2.6 times the measured."}, "notes": ["BoltzTraP2 interpolated the bands from 110 irreducible k-points. The sums over the Fermi surface are at 300 K, without spin–orbit coupling. The plasma frequency is Drude's, unscreened. All electrons are taken to have one mean free path λ, which isn't calculated. Correlations that make electrons heavier are left out."], "values": {"plasma_frequency_eV": 7.48, "rms_fermi_velocity_1e5_m_per_s": 6.18, "resistivity_times_mean_free_path_1e-16_ohm_m2": 5.59}, "structure": {"cell": {"a": 4.254}, "sites": [["Ti", "3c", 0, 0.5, 0.5], ["Mo", "1a", 0, 0, 0], ["N", "1b", 0.5, 0.5, 0.5], ["N", "3d", 0.5, 0, 0]], "relaxed_in": "r²SCAN", "starting_structure": "an ordered model of a disordered alloy, made by putting other elements into a structure from the Materials Project or the Crystallography Open Database and relaxing it with the learned potential PET-OMat"}, "ground_state": {"method": "r²SCAN", "program": "dft", "energy_above_hull_meV_per_atom": 95, "magnetic_order": "none"}, "run_times": {"this_property": ["r²SCAN single point with band energies, 3 runs (8 atoms, 9×9×9 k-mesh): from 7 s (bands at 56 k-points) to 12 s (bands at 320 k-points) on 4 vCPUs (AMD EPYC), summing to 29 s.", "BoltzTraP2, band interpolation and Boltzmann transport, 2 runs (8 atoms, 8 bands): 10 s (56 irreducible k-points) and 12 s (110 irreducible k-points) on 4 vCPUs (AMD EPYC).", "Together these used 3.4 vCPU-minutes."]}}